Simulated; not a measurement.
{"formula": "Ti2Pd5", "space_group": "C2/c", "property": "electric field gradients and quadrupole couplings", "method": {"name": "r²SCAN", "program": "our DFT code", "known_error": "In our tests on 74 crystals, 83 quadrupole couplings of various elements lay typically 10% from the measured ones, and within 25% four times in five, though small ones can be far off."}, "notes": ["The gradients are for atoms at rest. Vzz is the tensor's principal value of largest size. A coupling is the size of eQVzz/h, for the isotope's tabulated quadrupole moment Q (Stone, IAEA, INDC(NDS)-0833, 2021). A site's number counts its element's sites in the structure's order."], "caution": "Some of these results are doubtful; see the notes after them.", "structure": {"cell": {"a": 12.585, "b": 4.69, "c": 7.205, "beta": 95.25}, "sites": [["Ti", "8f", 0.0866, 0.1956, 0.1037], ["Pd", "4e", 0, 0.7079, 0.25], ["Pd", "8f", 0.1279, 0.3098, 0.4574], ["Pd", "8f", 0.2124, 0.1787, 0.82]], "relaxed_in": "r²SCAN", "starting_structure": "a calculated one from the Alexandria database"}, "values": {"sites": {"Ti": {"Vzz_1e21_V_per_m2": 0.71, "asymmetry": 0.9, "Vzz_axis": "at 39° to its shortest bond (to Pd)", "isotope": "49Ti", "quadrupole_coupling_size_MHz": 4.23, "highest_NQR_line_MHz": 0.828}, "Pd1": {"Vzz_1e21_V_per_m2": -7.18, "asymmetry": 0.23, "isotope": "105Pd", "quadrupole_coupling_size_MHz": 115, "highest_NQR_line_MHz": 34.0}, "Pd2": {"Vzz_1e21_V_per_m2": 4.92, "asymmetry": 0.36, "isotope": "105Pd", "quadrupole_coupling_size_MHz": 78.5, "highest_NQR_line_MHz": 23.0}, "Pd3": {"Vzz_1e21_V_per_m2": -4.62, "asymmetry": 0.55, "isotope": "105Pd", "quadrupole_coupling_size_MHz": 73.7, "highest_NQR_line_MHz": 21.0}}}, "ground_state": {"method": "r²SCAN", "program": "our DFT code", "energy_above_hull_meV_per_atom": 92, "magnetic_order": "none"}, "notes_on_the_results": {"notes": ["The gradient at Pd1, Pd2 and Pd3 is what is left of large parts that cancel. In our repeats of gradients over 0.3 × 10²¹ V/m² that passed our other checks, our DFT code's and VASP's sizes differed by over a quarter at 3 of 36 sites of Pd and 12 of 55 of Pt.", "At Pd1, Pd2 and Pd3, a coarser mesh of k-points may change the gradient by up to a quarter, or by 0.04 × 10²¹ V/m² where it is small.", "Where the asymmetry is near 1, Vzz's sign and axis say little."]}, "run_times": {"this_property": ["Our DFT code, r²SCAN single point with electric field gradients, 2 runs (14 atoms): 29 s (480 k-points) and 37 s (900 k-points) on 16 vCPUs (Intel Xeon)."]}}